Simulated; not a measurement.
{"formula": "AgInO(SO4)", "space_group": "C2/c", "property": "band gap under pressure", "method": {"name": "r²SCAN, from cells of slightly less and more volume with the shape and atoms relaxed, at 0 K", "program": "dft", "known_error": "In our tests of r²SCAN on nine mostly stiff crystals without moments, the gap's dE/d ln V was on average 1.0 eV from the measured one and its dE/dP 7 meV per GPa, though a soft crystal's error per GPa can be many times that."}, "notes": ["The remaining notes are on the crystal's structure and ground state.", "r²SCAN puts Cu's and Ag's filled d levels too high, so such a compound's gap is typically 0.8 to 1.5 eV too narrow, and can close."], "caution": "Some of these results are doubtful; see the notes after them.", "values": {"gap_slope_with_pressure_meV_per_GPa": 31.5, "gap_slope_with_log_volume_eV": -2.07, "least_direct_gap_slope_with_log_volume_eV": -1.49, "hydrostatic_bulk_modulus_GPa": 65.7}, "structure": {"cell": {"a": 7.246, "b": 8.998, "c": 7.271, "beta": 115.96}, "sites": [["Ag", "4e", 0, 0.3325, 0.25], ["In", "4a", 0, 0, 0], ["S", "4e", 0, 0.6738, 0.25], ["O", "4e", 0, 0.0885, 0.25], ["O", "8f", 0.0889, 0.2319, 0.6417], ["O", "8f", 0.1609, 0.4242, 0.8997]], "relaxed_in": "r²SCAN", "starting_structure": "a calculated one from the Alexandria database"}, "ground_state": {"method": "r²SCAN", "program": "dft", "energy_above_hull_meV_per_atom": 58, "band_gap_eV": 2.17, "magnetic_order": "none"}, "notes_on_the_results": {"notes": ["With 2% less and more volume (steps of 0.02 in ln V), and the shape and atoms relaxed, the pressure changes by +1.39 and −1.24 GPa, which is a bulk modulus of 65.7 GPa. Each 1% of volume changes a by 0.61%, b by 0.08% and c by 0.33%, and the angles too.", "The r²SCAN gap changes by +40 meV when squeezed and by −43 meV when stretched, so dE/d ln V is −2.07 eV and dE/dP is 31.5 meV per GPa.", "The least direct gap changes by +27 meV when squeezed and by −33 meV when stretched, so its dE/d ln V is −1.49 eV and its dE/dP is 22.7 meV per GPa.", "Its elastic constants didn't settle whether the structure is mechanically stable, and these results are for it with its symmetry kept."]}, "run_times": {"this_property": ["r²SCAN relaxation in a fixed cell, 9 runs (16 atoms, 175 k-points): from 13 s (2 steps) to 21 s (6 steps) on 16 vCPUs (AMD EPYC), summing to 2.6 min.", "r²SCAN single point with band energies, 3 runs (16 atoms, 45 k-points, bands at 60 k-points): 7 to 9 s each on 16 vCPUs (AMD EPYC), summing to 24 s.", "Together these used 49 vCPU-minutes."]}}